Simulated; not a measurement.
{"formula": "MgTiNi2Bi2", "space_group": "I-42d", "property": "infrared spectrum", "method": {"name": "r²SCAN, from the harmonic vibrations at Γ and the Born charges", "program": "dft", "known_error": "In our tests of r²SCAN on 200 measured infrared and Raman lines of 41 crystals, half of the frequencies were within 1.6% and nine in ten within 7%, soft ones worst, but no intensity was compared with a measurement."}, "notes": ["By symmetry, the optical modes are 2A1 + 4B1, seen in Raman spectra alone; 4B2 + 10E, seen in both Raman and infrared spectra; and 3A2, seen in neither.", "Only a few kinds of bond are examined in naming a mode's motion, so it may also stretch others.", "The lines are at their harmonic, transverse frequencies. Stability away from Γ wasn't calculated. Intensities are areas, averaged over directions and for a mole of the formula as it's written. A relative one has the largest as 100, and is null where symmetry forbids the line. Brackets give the direction of the field that is absorbed. Only the main shares of the kinetic energy are given.", "The values leave out spin–orbit coupling.", "The remaining notes are on the crystal's structure and ground state.", "Without spin–orbit coupling, the gap in r²SCAN of a compound of Pb, Bi or Po can be far wider than the real one, as it is in PbTe and Bi₂Te₃."], "structure": {"cell": {"a": 6.1, "c": 12.234}, "sites": [["Mg", "4a", 0, 0, 0], ["Ti", "4b", 0, 0, 0.5], ["Ni", "8d", 0.272, 0.25, 0.125], ["Bi", "8c", 0, 0, 0.2455]], "relaxed_in": "r²SCAN", "starting_structure": "a calculated one from the Open Quantum Materials Database"}, "values": {"infrared_active_lines": 14, "strongest_line_cm-1": 232, "its_intensity_km_per_mol": 625, "total_intensity_km_per_mol": 1915, "highest_polar_longitudinal_frequency_cm-1": 258, "lines": [{"frequency_cm-1": 78, "symmetry": "E (⊥ c)", "relative_intensity": 0, "raman_active": true, "kinetic_energy": "Bi 86%"}, {"frequency_cm-1": 83, "symmetry": "E (⊥ c)", "relative_intensity": 0, "raman_active": true, "kinetic_energy": "Bi 83%"}, {"frequency_cm-1": 87, "symmetry": "B1", "relative_intensity": null, "raman_active": true, "kinetic_energy": "Bi 84%"}, {"frequency_cm-1": 90, "symmetry": "E (⊥ c)", "relative_intensity": 0, "raman_active": true, "kinetic_energy": "Bi 86%"}, {"frequency_cm-1": 99, "symmetry": "A2", "relative_intensity": null, "raman_active": false, "kinetic_energy": "Bi 90%"}, {"frequency_cm-1": 100, "symmetry": "A1", "relative_intensity": null, "raman_active": true, "kinetic_energy": "Bi 91%"}, {"frequency_cm-1": 161, "symmetry": "E (⊥ c)", "relative_intensity": 25, "raman_active": true, "kinetic_energy": "Ni 77%", "motion": "stretches Ni–Bi"}, {"frequency_cm-1": 163, "symmetry": "B2 (∥ c)", "relative_intensity": 32, "raman_active": true, "kinetic_energy": "Ni 77%", "motion": "stretches Ni–Bi"}, {"frequency_cm-1": 181, "symmetry": "E (⊥ c)", "relative_intensity": 5, "raman_active": true, "kinetic_energy": "Ni 67%", "motion": "stretches Ni–Bi"}, {"frequency_cm-1": 187, "symmetry": "A2", "relative_intensity": null, "raman_active": false, "kinetic_energy": "Ni 95%", "motion": "stretches Ni–Bi"}, {"frequency_cm-1": 191, "symmetry": "B2 (∥ c)", "relative_intensity": 8, "raman_active": true, "kinetic_energy": "Ti 54%, Ni 35%"}, {"frequency_cm-1": 196, "symmetry": "B1", "relative_intensity": null, "raman_active": true, "kinetic_energy": "Ni 82%", "motion": "stretches Ni–Bi"}, {"frequency_cm-1": 198, "symmetry": "E (⊥ c)", "relative_intensity": 0, "raman_active": true, "kinetic_energy": "Ni 50%, Mg 23%, Bi 18%", "motion": "stretches Ni–Bi"}, {"frequency_cm-1": 209, "symmetry": "A1", "relative_intensity": null, "raman_active": true, "kinetic_energy": "Ni 91%", "motion": "stretches Ni–Bi"}, {"frequency_cm-1": 212, "symmetry": "B1", "relative_intensity": null, "raman_active": true, "kinetic_energy": "Ti 74%"}, {"frequency_cm-1": 224, "symmetry": "E (⊥ c)", "relative_intensity": 36, "raman_active": true, "kinetic_energy": "Ti 78%"}, {"frequency_cm-1": 225, "symmetry": "A2", "relative_intensity": null, "raman_active": false, "kinetic_energy": "Ni 95%", "motion": "stretches Ni–Bi"}, {"frequency_cm-1": 226, "symmetry": "B2 (∥ c)", "relative_intensity": 5, "raman_active": true, "kinetic_energy": "Ni 43%, Ti 26%, Mg 25%", "motion": "stretches Ni–Bi"}, {"frequency_cm-1": 232, "symmetry": "E (⊥ c)", "relative_intensity": 100, "raman_active": true, "kinetic_energy": "Mg 43%, Ti 28%, Ni 23%"}, {"frequency_cm-1": 238, "symmetry": "E (⊥ c)", "relative_intensity": 8, "raman_active": true, "kinetic_energy": "Mg 48%, Ti 36%"}, {"frequency_cm-1": 244, "symmetry": "B2 (∥ c)", "relative_intensity": 57, "raman_active": true, "kinetic_energy": "Mg 70%, Ni 25%"}, {"frequency_cm-1": 246, "symmetry": "E (⊥ c)", "relative_intensity": 30, "raman_active": true, "kinetic_energy": "Mg 56%, Ni 26%"}, {"frequency_cm-1": 249, "symmetry": "B1", "relative_intensity": null, "raman_active": true, "kinetic_energy": "Mg 84%"}]}, "ground_state": {"method": "r²SCAN", "program": "dft", "energy_above_hull_meV_per_atom": 0, "magnetic_order": "none"}, "notes_on_the_results": {"notes": ["The Born charges, as means over directions and each element's atoms, are 2.30 for Mg, 1.90 for Ti, −3.15 for Ni and 1.05 for Bi. A line's dipole needn't follow from the mean Born charges, since their principal values run from −3.76 to −2.47 for Ni."]}, "run_times": {"this_property": ["r²SCAN DFPT Γ-point phonons, permittivity and Born charges with their ground state (12 atoms, 200 k-points, further k-points of its own for the field's response): 1.9 min on 16 vCPUs (AMD EPYC)."]}}